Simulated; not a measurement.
{"formula": "SiAsSe", "space_group": "Pnna", "property": "Seebeck coefficient against doping and temperature", "of": {"carriers": "holes"}, "method": {"name": "Boltzmann equation at a constant relaxation time, on r²SCAN's bands with spin–orbit coupling and without rVV10", "program": "The DFT code and BoltzTraP2 26.3.1", "known_error": "In our only tests with gaps over 1 eV in r²SCAN, on three oxides and TiCoSb, whose gaps reach 2.2 eV, it fell short of all 14 measured coefficients, typically by a third. Our checks add no k-points between the lines that a note describes, so a value can occasionally be off by several times what they show, above all where many bands cross near an edge, as in a supercell."}, "notes": ["Each mass is that of one parabolic band with as many holes and the same conductivity or Seebeck coefficient.", "The values without an axis are for grains of all orientations side by side.", "While one sign of carrier conducts, the coefficient depends on how the relaxation time changes with energy, and not on its length. The second set of values has scattering in proportion to the density of states, which in doped crystals missed measurements by more, nearly always falling short, and sometimes had the wrong sign.", "The highest power factor is sought among the dopings of 10¹⁷ to 10²¹ per cm³ that give the coefficient the carriers' own sign, and leave the Fermi level within 0.5 eV of the gap.", "Doping only moves the Fermi level in the static crystal's bands, which is crude at 10²¹ per cm³. Phonon drag and polarons are left out, and whether the crystal can be so doped or so heated isn't calculated.", "The remaining notes are on the crystal's structure and ground state.", "The gap in r²SCAN+rVV10 is typically 20 to 30% too narrow, by our tests."], "values": {"net_doping_per_cm3": [1e+18, 1e+19, 1e+20, 1e+21], "seebeck_coefficient_microvolt_per_K": {"300 K": [655, 457, 263, 96], "600 K": [732, 534, 336, 144], "900 K": [768, 569, 371, 174]}, "seebeck_coefficient_with_scattering_by_density_of_states_microvolt_per_K": {"300 K": [596, 399, 206, 54], "600 K": [686, 488, 291, 108], "900 K": [735, 537, 339, 149]}, "seebeck_coefficient_by_axis_microvolt_per_K": {"a": {"300 K": [650, 452, 258, 86], "600 K": [725, 527, 329, 138], "900 K": [765, 567, 369, 174]}, "b": {"300 K": [681, 483, 289, 118], "600 K": [752, 554, 356, 159], "900 K": [780, 582, 383, 183]}, "c": {"300 K": [642, 444, 250, 86], "600 K": [722, 523, 326, 136], "900 K": [758, 559, 361, 164]}}, "conductivity_over_relaxation_time_1e18_per_ohm_m_s": {"300 K": [0.016, 0.16, 1.5, 12], "600 K": [0.011, 0.11, 1.1, 9.3], "900 K": [0.0084, 0.084, 0.83, 7.3]}, "conductivity_over_relaxation_time_by_axis_1e18_per_ohm_m_s": {"a": {"300 K": [0.018, 0.18, 1.7, 13], "600 K": [0.012, 0.12, 1.2, 9.7], "900 K": [0.0089, 0.089, 0.88, 7.6]}, "b": {"300 K": [0.012, 0.12, 1.2, 11], "600 K": [0.01, 0.1, 1.0, 9.4], "900 K": [0.0084, 0.084, 0.83, 7.6]}, "c": {"300 K": [0.017, 0.17, 1.6, 11], "600 K": [0.011, 0.11, 1.1, 8.7], "900 K": [0.008, 0.08, 0.79, 6.7]}}, "fermi_level_below_the_valence_band_top_eV": {"300 K": [-0.13, -0.07, -0.01, 0.08], "600 K": [-0.33, -0.21, -0.09, 0.05], "900 K": [-0.55, -0.37, -0.19, 0.01]}, "conductivity_mass_in_electron_masses": {"300 K": [1.8, 1.8, 1.9, 2.4], "600 K": [2.5, 2.5, 2.6, 3.0], "900 K": [3.3, 3.3, 3.4, 3.9]}, "seebeck_mass_in_electron_masses": {"300 K": [3.5, 3.5, 3.5, 3.4], "600 K": [3.2, 3.2, 3.2, 2.9], "900 K": [2.8, 2.8, 2.8, 2.5]}, "highest_power_factor_over_relaxation_time_1e10_W_per_m_K2_s": {"300 K": 14, "600 K": 21, "900 K": 22}, "doping_at_that_power_factor_per_cm3": {"300 K": 4e+20, "600 K": 6e+20, "900 K": 8e+20}, "seebeck_coefficient_at_that_power_factor_microvolt_per_K": {"300 K": 159, "600 K": 185, "900 K": 190}, "gap_of_these_bands_eV": 2.3}, "structure": {"cell": {"a": 4.948, "b": 9.898, "c": 12.035}, "sites": [["Si", "4c", 0.25, 0, 0.2348], ["Si", "4d", 0.702, 0.25, 0.25], ["As", "8e", 0.0729, 0.5889, 0.8642], ["Se", "8e", 0.0638, 0.6531, 0.3846]], "relaxed_in": "r²SCAN+rVV10", "starting_structure": "a guess, made by putting other elements into another crystal's structure, and relaxing or resizing it with learned potentials"}, "ground_state": {"method": "r²SCAN+rVV10", "program": "dft", "energy_above_hull_meV_per_atom": 0, "magnetic_order": "none"}, "notes_on_the_results": {"notes": ["The bands have a gap of 2.30 eV, against a gap of 2.32 eV without spin–orbit coupling.", "The sums count the calculated bands' states within 1.2 eV of the band edges, with BoltzTraP2's limit on the Fermi function's argument (fd._FD_XMAX) set to 60. For the second set, our script finds the mean squared velocity at each energy in bins of 0.005 meV, on up to eight randomly shifted k-meshes.", "BoltzTraP2 interpolated the bands from 855 k-points that symmetry leaves distinct, and misses further points near the edges by about 1 meV. The crystal's lattice planes lie up to 12.0 Å apart, so each k-point near a band edge was put on a line of 16 across the zone, at right angles to those planes. As a check, the sums were repeated with lines of half as many, and with a Fourier series that is smoother from one line to the next, each time with other random shifts. That changes the given tables of Seebeck coefficients and conductivities by 2% or less, with a coefficient's size taken as at least 86 μV/K and at most 500."]}, "run_times": {"this_property": ["r²SCAN single point (24 atoms, 16 k-points): 14 s on 4 vCPUs (AMD EPYC).", "r²SCAN single point (24 atoms, 72 k-points): 34 s on 16 vCPUs (AMD EPYC).", "r²SCAN single point with band energies, 2 runs (24 atoms, 16 k-points): 20 s (bands at 60 k-points) and 21 s (bands at 50 k-points) on 16 vCPUs (AMD EPYC).", "r²SCAN single point with band energies, 4 runs (24 atoms, 16 k-points, bands at 10 k-points): 18 to 23 s each on 4 vCPUs (AMD EPYC), summing to 79 s.", "r²SCAN+SOC single point with band energies, 3 runs (24 atoms, 16 k-points): from 55 s (bands at 22 k-points) to 4.7 min (bands at 137 k-points) on 16 vCPUs (Intel Xeon), summing to 8.6 min.", "r²SCAN+SOC single point with band energies, 5 runs (24 atoms, 16 k-points): from 2.1 min to 7.3 min (both of those: bands at 127 k-points) on 16 vCPUs (Intel Xeon), summing to 25 min.", "BoltzTraP2, band interpolation and Boltzmann transport, 3 runs (24 atoms, 25 bands): from 15 s (451 irreducible k-points) to 17 s (855 irreducible k-points) on 4 vCPUs (AMD EPYC), summing to 49 s.", "Together these used 9.4 vCPU-hours."]}}